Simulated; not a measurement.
{"formula": "La2FeRhSi2", "space_group": "P-4m2", "property": "plasma frequency and Fermi velocity", "method": {"name": "r²SCAN", "program": "The DFT code and BoltzTraP2 26.3.1", "known_error": "In our tests on 28 metals, its plasma frequencies missed the measured ones by 13% in the median and were mostly too high, most of all in the magnets Fe and FeSn, at 1.7 and 2.6 times the measured."}, "notes": ["BoltzTraP2 interpolated the bands from 1360 irreducible k-points. The sums over the Fermi surface are at 300 K, without spin–orbit coupling. The plasma frequency is Drude's, unscreened. All electrons are taken to have one mean free path λ, which isn't calculated. Correlations that make electrons heavier are left out.", "These are the figures of the magnetic order that is given, and can change much with that order.", "The remaining notes are on the crystal's structure and ground state.", "r²SCAN puts the magnetic metals Cr, Fe and Co too low in energy beside many of their compounds, so one that has been made can seem unstable, most of all where that element is among its competing phases.", "r²SCAN can give a metal moments that are too large, or that the real one lacks, and can choose the wrong order."], "values": {"plasma_frequency_eV": 1.74, "rms_fermi_velocity_1e5_m_per_s": 1.89, "resistivity_times_mean_free_path_1e-16_ohm_m2": 34.3, "lowest_plasma_frequency_eV": 1.69, "highest_plasma_frequency_eV": 1.84, "resistivity_times_mean_free_path_along_best_axis_1e-16_ohm_m2": 33.3, "resistivity_times_mean_free_path_along_worst_axis_1e-16_ohm_m2": 36.3}, "structure": {"cell": {"a": 4.243, "c": 7.01}, "sites": [["La", "2g", 0, 0.5, 0.3178], ["Fe", "1a", 0, 0, 0], ["Rh", "1b", 0.5, 0.5, 0], ["Si", "2g", 0, 0.5, 0.8296]], "relaxed_in": "r²SCAN", "starting_structure": "a calculated one, made by putting other elements into a structure from the Materials Project or the Crystallography Open Database and relaxing it with the learned potential PET-OMat"}, "ground_state": {"method": "r²SCAN", "program": "dft", "energy_above_hull_meV_per_atom": 74, "magnetic_order": "antiferromagnetic"}, "notes_on_the_results": {"notes": ["The plasma frequency is 1.69 eV in the ab plane and 1.84 along c, with a root mean square of 1.74. On their own k-mesh, these sums have 0.68 states per eV and atom at the Fermi level.", "The resistivity times λ is 33.3 × 10⁻¹⁶ Ω m² in the ab plane and 36.3 along c, with a harmonic mean of 34.3."]}, "run_times": {"this_property": ["r²SCAN single point with band energies, 11 runs (12 atoms, 320 k-points, spin-polarised): from 41 s (bands at 90 k-points) to 90 s (bands at 320 k-points) on 16 vCPUs (AMD EPYC), summing to 13 min.", "BoltzTraP2, band interpolation and Boltzmann transport, 5 runs (12 atoms, 16 bands): from 3 s (42 irreducible k-points) to 30 s (1,360 irreducible k-points) on 4 vCPUs, summing to 52 s.", "Together these used 3.4 vCPU-hours."]}}